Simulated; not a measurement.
{"formula": "Fe6GaAl", "space_group": "Cmmm", "property": "orbital make-up of the electronic states", "method": {"name": "r²SCAN, with Löwdin's projections of the states", "program": "our DFT code", "known_error": "In our tests on 61 crystals, our DFT code and VASP agreed within 0.05 eV on a centre and 1 point on a share nine times in ten, but another choice of orbitals often changes a share by 10 to 60% of itself, and typically moves a centre by 0.1 eV, or by 0.3 for an early metal's d and 0.7 for a metal's p."}, "notes": ["Our DFT code projects the states on free atoms' orbitals, made orthogonal by Löwdin's method, and our own script averages over energy, so counts and shares are approximate.", "A shell's centre is the mean energy of the middle 80% of its filled states, over all its element's atoms, and its marks are the means around their 10% and 90% points. Its count includes its share of the bonds, so a formally empty shell has one too.", "Energies are from the Fermi level, and states are counted down to −12 eV, or −17 for Ga 4s, Ga 4p and Al 3p. A shell may have gaps between its marks, so its centre is a mean and needn't be a level. Weight in a distant band can pull a mark far out, and the centre too.", "Densities of states are of both spins, and are converged to about 5%, except beside narrow peaks and in dips. Those at the Fermi level are averaged over about 0.1 eV, so beside a steep edge they take in its tail.", "The rest of the states lies in shells that aren't named, such as most elements' outer s, or in no orbital, as between the atoms. Most metals' empty p shells aren't projected on, so their neighbours' counts and shares take in part of that weight.", "The remaining notes are on the crystal's structure and ground state.", "r²SCAN puts the magnetic metals Cr, Fe and Co too low in energy beside many of their compounds, so one that has been made can seem unstable, most of all where that element is among its competing phases.", "r²SCAN can give a metal moments that are too large, or that the real one lacks, and can choose the wrong order."], "structure": {"cell": {"a": 7.287, "b": 10.298, "c": 10.297}, "sites": [["Fe", "2a", 0, 0, 0], ["Fe", "2b", 0.5, 0, 0], ["Fe", "2c", 0.5, 0, 0.5], ["Fe", "2d", 0, 0, 0.5], ["Fe", "8n", 0, 0.2503, 0.2499], ["Fe", "16r", 0.2498, 0.1252, 0.375], ["Fe", "16r", 0.2499, 0.3753, 0.125], ["Ga", "4i", 0, 0.2503, 0], ["Ga", "4k", 0, 0, 0.2502], ["Al", "4j", 0, 0.2508, 0.5], ["Al", "4l", 0, 0.5, 0.2506]], "relaxed_in": "r²SCAN", "starting_structure": "a calculated one from the Alexandria database"}, "values": {"filled_shells": {"Fe 3d": {"electrons_per_atom": 6.8, "centre_eV": -2.63, "lower_mark_eV": -4.6, "upper_mark_eV": -0.9}, "Ga 4s": {"electrons_per_atom": 1.3, "centre_eV": -7.56, "lower_mark_eV": -9.8, "upper_mark_eV": -2.5}, "Ga 4p": {"electrons_per_atom": 2.7, "centre_eV": -4.03, "lower_mark_eV": -7.0, "upper_mark_eV": -1.3}, "Al 3p": {"electrons_per_atom": 2.6, "centre_eV": -3.93, "lower_mark_eV": -6.9, "upper_mark_eV": -1.2}}, "states_at_the_fermi_level_per_eV_per_atom": 0.4, "mean_states_per_eV_per_atom_in_ranges_from_the_fermi_level": {"−1.5 to 0 eV": 0.83, "−0.3 to 0 eV": 0.42, "0 to 0.3 eV": 0.36, "0 to 1.5 eV": 0.7}, "shares_at_the_fermi_level_percent": {"Fe 3d": 73, "Ga 4p": 9, "Al 3p": 9, "Ga 4s": 1, "the rest": 9}, "states_at_the_fermi_level_per_eV_per_atom_of_its_element": {"Fe 3d": 0.39, "Ga 4s": 0.027, "Ga 4p": 0.28, "Al 3p": 0.28}}, "ground_state": {"method": "r²SCAN", "program": "our DFT code", "energy_above_hull_meV_per_atom": 7, "magnetic_order": "ferromagnetic"}, "notes_on_the_results": {"notes": ["Within 1.5 eV of the Fermi level the density of states, per eV and atom and averaged over about 0.1 eV, is highest (1.22) at +1.30 eV. Within 1.5 eV of the Fermi level it is lowest (0.34) at +0.25 eV."]}, "run_times": {"this_property": ["Our DFT code, r²SCAN single point with density of states (32 atoms, 144 k-points, 847-point k-mesh for the density of states, spin-polarised): 10 min on 16 vCPUs (Intel Xeon)."]}}